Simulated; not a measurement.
{"series": "ZrO2 with 2n Y on cation sites and n Mo on cation sites, in a cell of 32 formula units, stress-free", "what_changes": "the number n", "about": "These values are gathered from the members' own records, and the series may have further members that aren't given here. A pair of members is compared in the methods that have both. The methods disagree on it if two put it in opposite orders, each by more than any stated margin, and it's otherwise too close to tell if one is within that margin. Signs are counted likewise. A percentage is null where the mean size is within the margin. Agreement between methods doesn't show that they're right.", "quantities": [{"quantity": "the monoclinic (P2₁/c) phase's energy over the polar phase's, in meV per formula unit", "methods_and_checks": ["DFT, from structures that the learned potential PET-MAD proposed. Each semilocal functional has its own relaxations, and any other method is a single point on those of r²SCAN+rVV10. The nearest checks against measurements follow, for r²SCAN+rVV10. The tetragonal phase's energy over the monoclinic's at 0 K, against the heats of that change in hot HfO2 and ZrO2: 28% too high on 2 values (mark 30%); the change is 98% off. This missed our marks. Whether the dopants with which one lab found a high remanent polarisation (Y, La, Sr, Ba, Nd, Sm and Er) favour polar over monoclinic HfO2, at 6.25%, more than those with a low one (Al, Ga, In, Mg, Co and Ni): 42 of 42 pairs go the right way. This met our marks. The order within either group wasn't tested. Which way HfO2's phases move with more Y, Sr, Ba, Mg or Ce, against experiment: 5 of 6 go the right way. This met our marks. The wrong one is Mg's."], "members": [{"member": "n = 0 (Zr32O64)", "r²SCAN+rVV10": -34.2, "r²SCAN": -50.4, "PBEsol": -52.7, "LDA": -39.5, "HSE06": -62.7, "RPA@r²SCAN": -39.3}, {"member": "n = 1 (Zr29Y2MoO64)", "r²SCAN+rVV10": -26.3, "r²SCAN": -41.6, "PBEsol": -44.6, "LDA": -32.0, "HSE06": -52.3}, {"member": "n = 2 (Zr26Y4Mo2O64)", "r²SCAN+rVV10": -20.7, "r²SCAN": -32.5, "PBEsol": -39.8, "LDA": -31.2, "HSE06": -40.0}], "agreement": {"margin": 2.0, "all methods": {"on_each_member's_sign": {"agree": 3, "disagree": 0}, "on_each_pair's_order": {"agree": 2, "disagree": 0, "too_close_to_tell": 1}}, "r²SCAN against r²SCAN+rVV10": {"on_each_member's_sign": {"agree": 3, "disagree": 0}, "on_each_pair's_order": {"agree": 3, "disagree": 0}, "mean_difference": -14.4, "mean_absolute_difference_as_percent_of_the_mean_size": 53.3, "mean_absolute_difference_in_changes_between_members_as_percent_of_their_mean_size": 32.6}, "PBEsol against r²SCAN+rVV10": {"on_each_member's_sign": {"agree": 3, "disagree": 0}, "on_each_pair's_order": {"agree": 3, "disagree": 0}, "mean_difference": -18.6, "mean_absolute_difference_as_percent_of_the_mean_size": 68.8, "mean_absolute_difference_in_changes_between_members_as_percent_of_their_mean_size": 5.9}, "LDA against r²SCAN+rVV10": {"on_each_member's_sign": {"agree": 3, "disagree": 0}, "on_each_pair's_order": {"agree": 2, "disagree": 0, "too_close_to_tell": 1}, "mean_difference": -7.17, "mean_absolute_difference_as_percent_of_the_mean_size": 26.5, "mean_absolute_difference_in_changes_between_members_as_percent_of_their_mean_size": 38.5}, "HSE06 against r²SCAN+rVV10": {"on_each_member's_sign": {"agree": 3, "disagree": 0}, "on_each_pair's_order": {"agree": 3, "disagree": 0}, "mean_difference": -24.6, "mean_absolute_difference_as_percent_of_the_mean_size": 90.9, "mean_absolute_difference_in_changes_between_members_as_percent_of_their_mean_size": 68.1}}}, {"quantity": "the tetragonal (P4₂/nmc) phase's energy over the polar phase's, in meV per formula unit", "methods_and_checks": ["DFT, from structures that the learned potential PET-MAD proposed. Each semilocal functional has its own relaxations, and any other method is a single point on those of r²SCAN+rVV10. The nearest checks against measurements follow, for r²SCAN+rVV10. The tetragonal phase's energy over the monoclinic's at 0 K, against the heats of that change in hot HfO2 and ZrO2: 28% too high on 2 values (mark 30%); the change is 98% off. This missed our marks. Whether the dopants with which one lab found a high remanent polarisation (Y, La, Sr, Ba, Nd, Sm and Er) favour polar over monoclinic HfO2, at 6.25%, more than those with a low one (Al, Ga, In, Mg, Co and Ni): 42 of 42 pairs go the right way. This met our marks. The order within either group wasn't tested. Which way HfO2's phases move with more Y, Sr, Ba, Mg or Ce, against experiment: 5 of 6 go the right way. This met our marks. The wrong one is Mg's."], "members": [{"member": "n = 0 (Zr32O64)", "r²SCAN+rVV10": 26.8, "r²SCAN": 30.4, "PBEsol": 26.0, "LDA": 10.1, "HSE06": 31.7, "RPA@r²SCAN": 24.3}, {"member": "n = 1 (Zr29Y2MoO64)", "r²SCAN+rVV10": -0.4, "r²SCAN": 3.2, "PBEsol": 1.2, "LDA": -18.9, "HSE06": 2.0}, {"member": "n = 2 (Zr26Y4Mo2O64)", "r²SCAN+rVV10": -30.3, "r²SCAN": -26.1, "PBEsol": -27.3, "LDA": -41.0, "HSE06": -29.5}], "agreement": {"margin": 2.0, "all methods": {"on_each_member's_sign": {"agree": 2, "disagree": 1}, "on_each_pair's_order": {"agree": 3, "disagree": 0}}, "r²SCAN against r²SCAN+rVV10": {"on_each_member's_sign": {"agree": 2, "disagree": 0, "too_close_to_tell": 1}, "on_each_pair's_order": {"agree": 3, "disagree": 0}, "mean_difference": 3.8, "mean_absolute_difference_as_percent_of_the_mean_size": 19.8, "mean_absolute_difference_in_changes_between_members_as_percent_of_their_mean_size": 1.1}, "PBEsol against r²SCAN+rVV10": {"on_each_member's_sign": {"agree": 2, "disagree": 0, "too_close_to_tell": 1}, "on_each_pair's_order": {"agree": 3, "disagree": 0}, "mean_difference": 1.27, "mean_absolute_difference_as_percent_of_the_mean_size": 9.4, "mean_absolute_difference_in_changes_between_members_as_percent_of_their_mean_size": 6.7}, "LDA against r²SCAN+rVV10": {"on_each_member's_sign": {"agree": 2, "disagree": 0, "too_close_to_tell": 1}, "on_each_pair's_order": {"agree": 3, "disagree": 0}, "mean_difference": -15.3, "mean_absolute_difference_as_percent_of_the_mean_size": 79.8, "mean_absolute_difference_in_changes_between_members_as_percent_of_their_mean_size": 13.7}, "HSE06 against r²SCAN+rVV10": {"on_each_member's_sign": {"agree": 2, "disagree": 0, "too_close_to_tell": 1}, "on_each_pair's_order": {"agree": 3, "disagree": 0}, "mean_difference": 2.7, "mean_absolute_difference_as_percent_of_the_mean_size": 14.1, "mean_absolute_difference_in_changes_between_members_as_percent_of_their_mean_size": 7.2}}}, {"quantity": "the polar phase's gap, in eV", "methods_and_checks": ["DFT, from structures that the learned potential PET-MAD proposed. Each semilocal functional has its own relaxations, and any other method is a single point on those of r²SCAN+rVV10. The gap counts a defect's level. The nearest checks against measurements follow. The HSE06 gap, against a film of Hf0.5Zr0.5O2: 6% too high on 1 value (mark 10%). This met our marks."], "members": [{"member": "n = 0 (Zr32O64)", "r²SCAN+rVV10": 4.4, "r²SCAN": 4.4, "PBEsol": 3.87, "LDA": 3.9, "HSE06": 5.52, "G₀W₀@r²SCAN": 5.76}, {"member": "n = 1 (Zr29Y2MoO64)", "r²SCAN+rVV10": 2.21, "r²SCAN": 2.25, "PBEsol": 1.94, "LDA": 1.92, "HSE06": 3.21}, {"member": "n = 2 (Zr26Y4Mo2O64)", "r²SCAN+rVV10": 2.15, "r²SCAN": 2.19, "PBEsol": 1.87, "LDA": 1.83, "HSE06": 3.12}], "agreement": {"margin": 0.03, "all methods": {"on_each_member's_sign": {"agree": 3, "disagree": 0}, "on_each_pair's_order": {"agree": 3, "disagree": 0}}, "r²SCAN against r²SCAN+rVV10": {"on_each_member's_sign": {"agree": 3, "disagree": 0}, "on_each_pair's_order": {"agree": 3, "disagree": 0}, "mean_difference": 0.0267, "mean_absolute_difference_as_percent_of_the_mean_size": 0.9, "mean_absolute_difference_in_changes_between_members_as_percent_of_their_mean_size": 1.8}, "PBEsol against r²SCAN+rVV10": {"on_each_member's_sign": {"agree": 3, "disagree": 0}, "on_each_pair's_order": {"agree": 3, "disagree": 0}, "mean_difference": -0.36, "mean_absolute_difference_as_percent_of_the_mean_size": 12.3, "mean_absolute_difference_in_changes_between_members_as_percent_of_their_mean_size": 11.6}, "LDA against r²SCAN+rVV10": {"on_each_member's_sign": {"agree": 3, "disagree": 0}, "on_each_pair's_order": {"agree": 3, "disagree": 0}, "mean_difference": -0.37, "mean_absolute_difference_as_percent_of_the_mean_size": 12.7, "mean_absolute_difference_in_changes_between_members_as_percent_of_their_mean_size": 9.3}, "HSE06 against r²SCAN+rVV10": {"on_each_member's_sign": {"agree": 3, "disagree": 0}, "on_each_pair's_order": {"agree": 3, "disagree": 0}, "mean_difference": 1.03, "mean_absolute_difference_as_percent_of_the_mean_size": 35.3, "mean_absolute_difference_in_changes_between_members_as_percent_of_their_mean_size": 6.7}}}, {"quantity": "the barrier to uniform reversal by the tetragonal structure, in meV per formula unit", "methods_and_checks": ["DFT, from structures that the learned potential PET-MAD proposed. Each semilocal functional has its own relaxations, and any other method is a single point on those of r²SCAN+rVV10. A barrier is its top over the starting state, so it leaves out the larger climb from any lower structure on the way. Barriers have no measured values. The nearest checks against measurements follow, for r²SCAN+rVV10. The steepest slope of a uniform reversal's energy against its polarisation, on the route where it's least, against the coercive fields along c of (111) HfO2 films with Ce, Y or Zr: 7.7 times as large on 5 values (mark 50%). This missed our marks. Films switch by nuclei and moving walls."], "members": [{"member": "n = 0 (Zr32O64)", "r²SCAN+rVV10": 42.2, "r²SCAN": 40.8, "PBEsol": 41.5, "LDA": 39.0, "HSE06": 41.1, "RPA@r²SCAN": 45.6}, {"member": "n = 1 (Zr29Y2MoO64)", "note": "Its own record lists a doubt. In LDA the band by the tetragonal structure settled on another way than in r²SCAN+rVV10, so its top (33.1 meV per formula unit) isn't counted as this route's barrier.", "r²SCAN+rVV10": 27.8, "r²SCAN": 25.4, "PBEsol": 28.5, "HSE06": 23.1}, {"member": "n = 2 (Zr26Y4Mo2O64)", "note": "Its own record lists a doubt. In r²SCAN+rVV10 the band by the tetragonal structure passes through a structure 30 meV per formula unit below both polar states. The barrier that is given counts from the start, and the climb out of that structure is larger. The free path reaches the same state as the route by the tetragonal structure over a lower top whose rows are also in step, so that band's barrier may be only an upper bound. The rest of the free path needn't be uniform, though.", "r²SCAN": 12.3, "PBEsol": 16.8, "LDA": 18.6, "HSE06": 9.2}]}, {"quantity": "the barrier to uniform reversal across the cation planes, in meV per formula unit", "methods_and_checks": ["DFT, from structures that the learned potential PET-MAD proposed. Each semilocal functional has its own relaxations, and any other method is a single point on those of r²SCAN+rVV10. A barrier is its top over the starting state, so it leaves out the larger climb from any lower structure on the way. Barriers have no measured values. The nearest checks against measurements follow, for r²SCAN+rVV10. The steepest slope of a uniform reversal's energy against its polarisation, on the route where it's least, against the coercive fields along c of (111) HfO2 films with Ce, Y or Zr: 7.7 times as large on 5 values (mark 50%). This missed our marks. Films switch by nuclei and moving walls."], "members": [{"member": "n = 0 (Zr32O64)", "r²SCAN+rVV10": 129.1, "r²SCAN": 142.4, "PBEsol": 134.8, "LDA": 130.7, "HSE06": 163.8, "RPA@r²SCAN": 144.0}, {"member": "n = 1 (Zr29Y2MoO64)", "r²SCAN+rVV10": 126.1, "r²SCAN": 139.3, "PBEsol": 131.0, "LDA": 127.4, "HSE06": 159.7}, {"member": "n = 2 (Zr26Y4Mo2O64)", "r²SCAN+rVV10": 149.9, "r²SCAN": 162.9, "PBEsol": 153.0, "LDA": 148.4, "HSE06": 184.4}], "agreement": {"margin": 2.0, "all methods": {"on_each_member's_sign": {"agree": 3, "disagree": 0}, "on_each_pair's_order": {"agree": 3, "disagree": 0}}, "r²SCAN against r²SCAN+rVV10": {"on_each_member's_sign": {"agree": 3, "disagree": 0}, "on_each_pair's_order": {"agree": 3, "disagree": 0}, "mean_difference": 13.2, "mean_absolute_difference_as_percent_of_the_mean_size": 9.8, "mean_absolute_difference_in_changes_between_members_as_percent_of_their_mean_size": 1.3}, "PBEsol against r²SCAN+rVV10": {"on_each_member's_sign": {"agree": 3, "disagree": 0}, "on_each_pair's_order": {"agree": 3, "disagree": 0}, "mean_difference": 4.57, "mean_absolute_difference_as_percent_of_the_mean_size": 3.4, "mean_absolute_difference_in_changes_between_members_as_percent_of_their_mean_size": 10.9}, "LDA against r²SCAN+rVV10": {"on_each_member's_sign": {"agree": 3, "disagree": 0}, "on_each_pair's_order": {"agree": 3, "disagree": 0}, "mean_difference": 0.467, "mean_absolute_difference_as_percent_of_the_mean_size": 1.1, "mean_absolute_difference_in_changes_between_members_as_percent_of_their_mean_size": 13.0}, "HSE06 against r²SCAN+rVV10": {"on_each_member's_sign": {"agree": 3, "disagree": 0}, "on_each_pair's_order": {"agree": 3, "disagree": 0}, "mean_difference": 34.3, "mean_absolute_difference_as_percent_of_the_mean_size": 25.4, "mean_absolute_difference_in_changes_between_members_as_percent_of_their_mean_size": 4.6}}}, {"quantity": "the barrier on the lowest free path found, in meV per formula unit", "methods_and_checks": ["DFT, from structures that the learned potential PET-MAD proposed. Each semilocal functional has its own relaxations, and any other method is a single point on those of r²SCAN+rVV10. A barrier is its top over the starting state, so it leaves out the larger climb from any lower structure on the way. On a free path the rows of atoms needn't reverse in step, so its barrier depends on the cell's size. The main method is r²SCAN+rVV10. The other methods have only the saddle that is highest in the main one. Barriers have no measured values. The nearest checks against measurements follow, for r²SCAN+rVV10. The steepest slope of a uniform reversal's energy against its polarisation, on the route where it's least, against the coercive fields along c of (111) HfO2 films with Ce, Y or Zr: 7.7 times as large on 5 values (mark 50%). This missed our marks. Films switch by nuclei and moving walls."], "members": [{"member": "n = 0 (Zr32O64)", "note": "Its rows are in step at its top.", "r²SCAN+rVV10": 42.2, "r²SCAN": 40.8, "PBEsol": 41.6, "LDA": 38.3, "HSE06": 40.9}, {"member": "n = 1 (Zr29Y2MoO64)", "r²SCAN+rVV10": 21.2, "r²SCAN": 18.4, "PBEsol": 21.6, "LDA": 21.7, "HSE06": 15.1}, {"member": "n = 2 (Zr26Y4Mo2O64)", "note": "Its rows are in step at its top. Its own record lists a doubt. In PET-MAD the free path passes through a structure 24 meV per formula unit below both polar states. The barrier that is given counts from the start, and the climb out of that structure is larger. On the free path HSE06 has only a point at the r²SCAN+rVV10 top, and is much lower there. Its own top may lie elsewhere on that path and be higher.", "r²SCAN+rVV10": 11.9, "r²SCAN": 8.2, "PBEsol": 12.9, "LDA": 13.0, "HSE06": 4.3}], "agreement": {"margin": 2.0, "all methods": {"on_each_member's_sign": {"agree": 3, "disagree": 0}, "on_each_pair's_order": {"agree": 3, "disagree": 0}}, "r²SCAN against r²SCAN+rVV10": {"on_each_member's_sign": {"agree": 3, "disagree": 0}, "on_each_pair's_order": {"agree": 3, "disagree": 0}, "mean_difference": -2.63, "mean_absolute_difference_as_percent_of_the_mean_size": 10.5, "mean_absolute_difference_in_changes_between_members_as_percent_of_their_mean_size": 7.6}, "PBEsol against r²SCAN+rVV10": {"on_each_member's_sign": {"agree": 3, "disagree": 0}, "on_each_pair's_order": {"agree": 3, "disagree": 0}, "mean_difference": 0.267, "mean_absolute_difference_as_percent_of_the_mean_size": 2.7, "mean_absolute_difference_in_changes_between_members_as_percent_of_their_mean_size": 5.3}, "LDA against r²SCAN+rVV10": {"on_each_member's_sign": {"agree": 3, "disagree": 0}, "on_each_pair's_order": {"agree": 3, "disagree": 0}, "mean_difference": -0.767, "mean_absolute_difference_as_percent_of_the_mean_size": 7.3, "mean_absolute_difference_in_changes_between_members_as_percent_of_their_mean_size": 16.5}, "HSE06 against r²SCAN+rVV10": {"on_each_member's_sign": {"agree": 3, "disagree": 0}, "on_each_pair's_order": {"agree": 3, "disagree": 0}, "mean_difference": -5.0, "mean_absolute_difference_as_percent_of_the_mean_size": 19.9, "mean_absolute_difference_in_changes_between_members_as_percent_of_their_mean_size": 20.8}}}, {"quantity": "the polarisation that reverses by the tetragonal structure, in μC/cm²", "methods_and_checks": ["DFT, from structures that the learned potential PET-MAD proposed. Each semilocal functional has its own relaxations, and any other method is a single point on those of r²SCAN+rVV10. The nearest checks against measurements follow, for r²SCAN+rVV10. The polarisation by the tetragonal route, against spontaneous ones inferred from Y-doped HfO2 films: 12% off on 3 values (mark 20%). This met our marks. That polarisation, against √3 times the remanent one of (111) HfO2 films with Ce, Y or Zr: 2.1 times as large on 5 values (mark 20%); the changes are 46% off; 2 of 2 go the right way. This missed our marks. A remanent value counts only the part of a film that is polar and switches."], "members": [{"member": "n = 0 (Zr32O64)", "r²SCAN+rVV10": 53.7, "r²SCAN": 51.7, "PBEsol": 54.5, "LDA": 56.4}, {"member": "n = 1 (Zr29Y2MoO64)", "r²SCAN+rVV10": 52.4, "r²SCAN": 49.6, "PBEsol": 53.1, "LDA": 55.5}, {"member": "n = 2 (Zr26Y4Mo2O64)", "r²SCAN+rVV10": 45.1, "r²SCAN": 41.7, "PBEsol": 46.3, "LDA": 51.8}], "agreement": {"margin": 0.3, "all methods": {"on_each_member's_sign": {"agree": 3, "disagree": 0}, "on_each_pair's_order": {"agree": 3, "disagree": 0}}, "r²SCAN against r²SCAN+rVV10": {"on_each_member's_sign": {"agree": 3, "disagree": 0}, "on_each_pair's_order": {"agree": 3, "disagree": 0}, "mean_difference": -2.73, "mean_absolute_difference_as_percent_of_the_mean_size": 5.4, "mean_absolute_difference_in_changes_between_members_as_percent_of_their_mean_size": 16.3}, "PBEsol against r²SCAN+rVV10": {"on_each_member's_sign": {"agree": 3, "disagree": 0}, "on_each_pair's_order": {"agree": 3, "disagree": 0}, "mean_difference": 0.9, "mean_absolute_difference_as_percent_of_the_mean_size": 1.8, "mean_absolute_difference_in_changes_between_members_as_percent_of_their_mean_size": 5.8}, "LDA against r²SCAN+rVV10": {"on_each_member's_sign": {"agree": 3, "disagree": 0}, "on_each_pair's_order": {"agree": 3, "disagree": 0}, "mean_difference": 4.17, "mean_absolute_difference_as_percent_of_the_mean_size": 8.3, "mean_absolute_difference_in_changes_between_members_as_percent_of_their_mean_size": 46.5}}}, {"quantity": "the polarisation that reverses across the cation planes, in μC/cm²", "methods_and_checks": ["DFT, from structures that the learned potential PET-MAD proposed. Each semilocal functional has its own relaxations, and any other method is a single point on those of r²SCAN+rVV10. The nearest checks against measurements follow, for r²SCAN+rVV10. The polarisation by the tetragonal route, against spontaneous ones inferred from Y-doped HfO2 films: 12% off on 3 values (mark 20%). This met our marks. That polarisation, against √3 times the remanent one of (111) HfO2 films with Ce, Y or Zr: 2.1 times as large on 5 values (mark 20%); the changes are 46% off; 2 of 2 go the right way. This missed our marks. A remanent value counts only the part of a film that is polar and switches."], "members": [{"member": "n = 0 (Zr32O64)", "r²SCAN+rVV10": 66.5, "r²SCAN": 67.8, "PBEsol": 66.2, "LDA": 66.1}, {"member": "n = 1 (Zr29Y2MoO64)", "r²SCAN+rVV10": 66.8, "r²SCAN": 68.9, "PBEsol": 66.8, "LDA": 66.3}, {"member": "n = 2 (Zr26Y4Mo2O64)", "r²SCAN+rVV10": 71.0, "r²SCAN": 73.5, "PBEsol": 70.8, "LDA": 69.7}], "agreement": {"margin": 0.3, "all methods": {"on_each_member's_sign": {"agree": 3, "disagree": 0}, "on_each_pair's_order": {"agree": 2, "disagree": 0, "too_close_to_tell": 1}}, "r²SCAN against r²SCAN+rVV10": {"on_each_member's_sign": {"agree": 3, "disagree": 0}, "on_each_pair's_order": {"agree": 2, "disagree": 0, "too_close_to_tell": 1}, "mean_difference": 1.97, "mean_absolute_difference_as_percent_of_the_mean_size": 2.9, "mean_absolute_difference_in_changes_between_members_as_percent_of_their_mean_size": 26.7}, "PBEsol against r²SCAN+rVV10": {"on_each_member's_sign": {"agree": 3, "disagree": 0}, "on_each_pair's_order": {"agree": 2, "disagree": 0, "too_close_to_tell": 1}, "mean_difference": -0.167, "mean_absolute_difference_as_percent_of_the_mean_size": 0.2, "mean_absolute_difference_in_changes_between_members_as_percent_of_their_mean_size": 6.7}, "LDA against r²SCAN+rVV10": {"on_each_member's_sign": {"agree": 3, "disagree": 0}, "on_each_pair's_order": {"agree": 2, "disagree": 0, "too_close_to_tell": 1}, "mean_difference": -0.733, "mean_absolute_difference_as_percent_of_the_mean_size": 1.1, "mean_absolute_difference_in_changes_between_members_as_percent_of_their_mean_size": 20.0}}}]}